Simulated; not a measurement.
{"formula": "NaVF3", "space_group": "Pnma", "property": "effective masses", "method": {"name": "r²SCAN+U without spin–orbit coupling or phonons, as the bare bands' conductivity masses, averaged over each edge's carriers at 300 K", "program": "The DFT code and BoltzTraP2 26.3.1"}, "notes": ["A carrier's mass is the harmonic mean over directions.", "The distance to the next band is the least at one k-point, among the states within 0.1 eV of the edge.", "The moments are held in their order, which a real crystal may have lost at 300 K. Another order, even of nearly the same energy, can halve or double a heavy mass.", "Values are capped at 50 mₑ. A heavier mass is only rough, and the interpolation's noise can make it far too light.", "These masses can depend strongly on the U, and with the same U two codes differed by a quarter in one of our tests. Real carriers in such a crystal may hop as small polarons, which are left out.", "Coordinates of k are in the reciprocal axes of the conventional cell.", "The remaining notes are on the crystal's structure and ground state.", "In our tests on five chlorides and bromides, the gap in r²SCAN with a U was up to 1.5 eV too narrow. We have tested no fluoride, whose gap may be several eV too narrow.", "r²SCAN+U can choose the wrong magnetic order, or give one to a crystal that really has none."], "caution": "Some of these results are doubtful; see the notes after them.", "structure": {"cell": {"a": 5.692, "b": 7.844, "c": 5.451}, "sites": [["Na", "4c", 0.0613, 0.25, 0.4822], ["V", "4a", 0, 0, 0], ["F", "4c", 0.4481, 0.25, 0.6193], ["F", "8d", 0.196, 0.5625, 0.6912]], "relaxed_in": "r²SCAN+U (U = 1 eV on V)", "starting_structure": "a calculated one from the Alexandria database"}, "values": {"electron_mass_mₑ": 0.57, "electron_density_of_states_mass_mₑ": 0.56, "effective_density_of_conduction_states_at_300_K_per_cm3": 1.1e+19, "conduction_bottom_at": "Γ", "distance_to_the_next_conduction_band_of_its_spin_eV": 1.15, "hole_mass_mₑ": "over 50", "hole_masses_by_direction_mₑ": {"along a": "over 50", "along c": "over 50", "along b": "over 50"}, "hole_density_of_states_mass_mₑ": "over 50", "valence_top_at": "zone-boundary point k = (0.5, 0.5, 0)", "distance_to_the_next_valence_band_of_its_spin_eV": 0.0}, "ground_state": {"method": "r²SCAN+U", "program": "dft", "energy_above_hull_meV_per_atom": 0, "magnetic_order": "antiferromagnetic"}, "notes_on_the_results": {"notes": ["Holes, whose edge lies at the zone-boundary point k = (0.5, 0.5, 0): 75 mₑ along a, 120 along c and 230 along b, with a harmonic mean of 120. Their density-of-states mass, with all bands and valleys, is 52 mₑ. Two bands of one spin meet at the edge, to within 5 meV.", "The remaining notes are on the crystal's structure and ground state.", "In rougher runs, whose k-points may differ, another magnetic order lies only 2.2 meV per V above the one that is given, and has a gap in r²SCAN+U that is about 0.3 eV narrower."], "on_the_method": {"known_error": "We have no test on magnets or on bands as narrow as its holes', whose masses depend strongly on the functional and the U, and whose real carriers often hop as small polarons."}}, "run_times": {"this_property": ["r²SCAN+U single point with band energies, 5 runs (20 atoms, 150 k-points, spin-polarised): from 15 s (bands at 103 k-points) to 83 s (bands at 320 k-points) on 16 vCPUs, summing to 3.6 min.", "BoltzTraP2, band interpolation and Boltzmann transport (20 atoms, 14 bands, 275 irreducible k-points): 9 s on 4 vCPUs (AMD EPYC).", "Together these used 59 vCPU-minutes."]}}